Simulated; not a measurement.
{"step": "Ir(C2H4)2(acac)* + H* → Ir(C2H4)2* + Hacac*", "abbreviations": {"Hacac": "acetylacetone (enol), C5H8O2", "acac": "acetylacetonate, C5H7O2"}, "face": "Ir(111)", "about": "Part of a network of reactions for the thermal atomic layer deposition of Ir on itself. The slab was cut from the crystal at rev-vdW-DF2's lattice (a = 3.859 Å), and is 11.1 Å thick, with its lowest 67% of atoms held. In rev-vdW-DF2's tests of this slab with Cl, CO and an adatom, a finer k-mesh than the energies' moved an energy of adsorption by up to 0.02 eV (1.0%), a wider cell (where the site was the same) by 0.05 eV (2.3%), and more held layers by 0.06 eV (2.9%), where the percentages are of those energies' mean size.", "method": "Plane-wave PAW DFT in our DFT code. rev-vdW-DF2 made the structures and vibrations, from starts that learned potentials proposed, and r²SCAN+rVV10, optB88-vdW and RPBE are single points on those structures. optB88-vdW is close kin to rev-vdW-DF2, so their agreement shows little, and RPBE has no dispersion, so it binds large fragments too weakly. A star marks what is adsorbed. Each fragment is alone in its cell on a clean face, where a film that grows is crowded and rough. Energies are electronic, with no zero-point energy unless they say so. The slab is Ir150, with its lowest 100 atoms held, in a cell of 1.61 nm² by 30 Å, with a dipole correction. Its k-mesh is 2×2 shifted for structures and 3×3 shifted for energies, which are extrapolated from a Gaussian smearing of 0.2 eV. Each energy had a search for lower electronic states. rev-vdW-DF2's also tested for a magnet, and the other methods have spin only where it found one. Wavenumbers are with the slab held still, so by the reduced mass the stretch of a bond to one of its atoms is too low, by up to about half where that atom is much the lighter. Reactants and products are each at their lowest found, and apart, from runs that aren't among those timed here. For a metal complex that any cycle doses, a whole silane, H2, O2, O3 and N2O, that is only among the forms in which it lands from the gas. Atoms count as bonded within 1.22 times the sum of their covalent radii plus 0.1 Å, and hollows of different stacking aren't told apart.", "search": "The learned potential PET-MAD began 64 scans, and refined the lowest. Another learned potential climbed from 32 copies of the lowest tops. DFT tried 3 of the lowest paths, and a lower one may exist. Moves between sites and conformers are taken to be faster than the step. One calculator jumped between all these structures, which is the likely cause of any warning on its trajectory's energy.", "known_errors": ["Against 15 barriers of small molecules on Ru, Rh, Ir and NiAl, derived from measurements (three are those of functionals that match molecular beams, one of them RPBE), the mean absolute error was 0.41 eV (46% of the mean size) in rev-vdW-DF2, 0.50 (55%) in r²SCAN+rVV10, 0.35 (39%) in optB88-vdW and 0.16 (18%) in RPBE. On average rev-vdW-DF2 put the 7 from the gas 0.56 eV (77%) too low, the 5 splittings on the surface 0.29 eV (31%) too low and the 3 recombinations 0.28 eV (22%) too high. In rev-vdW-DF2, 29 differences between them of over 0.2 eV (0.87 on average) were 58% off, and 86% had the right sign. So rev-vdW-DF2 missed our pass mark (0.2 eV and 25%, with differences under 50% off and 85% right in sign). RPBE met it. Trends between faces are barely tested. No measured case had a halogen, a precursor or a large ligand, or was on Mo or a silicide.", "In all 26 whole reactions that were checked against tabulated enthalpies (of metal halides, carbonyls and RuO₄), all four methods put the way from the gaseous precursor to the film too far uphill, by a mean 1.6 to 1.9 eV a molecule (47% to 57% of the mean size). Their spread doesn't show this error, and how it's shared among the steps is unknown.", "A random 162 steps were searched again on PET-MAD alone, about three times as hard and from another seed. In rev-vdW-DF2 its top was over 0.1 eV lower (about 14% of a typical barrier) in 24, and that much higher in 11. Only 10 of the lower ones were converged saddles that lead to the products, and those were at most 0.5 eV lower.", "As a test of the program alone, VASP made r²SCAN+rVV10 single points on the same structures for 1099 steps of smaller fragments without spin. Its barriers differed from our DFT code's by a mean 0.004 eV (0.6% of their mean size), and by at most 0.03."], "outcome": "On the lowest proposed path DFT couldn't converge this step's saddle, so the barrier is only an estimate, which may be too high or too low. The top is no stationary point: DFT relaxed it with its reacting coordinates held where PET-MAD's path was highest, and with springs on any other bond within the adsorbate that was about to part. ", "reaction_energy_eV": {"rev-vdW-DF2": -0.41, "r²SCAN+rVV10": -0.48, "optB88-vdW": -0.3, "RPBE": -0.61, "range": "0.31 eV, 69% of their mean size (0.18 eV without RPBE)", "signs": "agree"}, "in_rev-vdW-DF2": {"apart": {"Ir(C2H4)2(acac)*": "Ir to 3 Ir; C to 1 Ir (×2); O to 1 Ir", "H*": "H to 1 Ir", "Ir(C2H4)2*": "Ir to 3 Ir; C to 1 Ir", "Hacac*": "O to 1 Ir (×2); C to 1 Ir (×2)"}, "at_the_top": {"bonds_to_the_slab_Å": {"Ir1–Ir(s)": [2.54, 2.57, 2.97], "C18–Ir(s)": [2.24], "O19–Ir(s)": [2.01], "C20–Ir(s)": [2.15], "H28–Ir(s)": [1.68]}, "own_bonds_Å": {"Ir1–C2": 2.16, "Ir1–C5": 2.17, "C2–C5": 1.42, "Ir1–C8": 2.16, "Ir1–C11": 2.18, "C8–C11": 1.42, "C14–C18": 1.52, "C18–O19": 1.37, "C18–C20": 1.51, "C20–C22": 1.5, "C22–C23": 1.51, "C22–O27": 1.24}, "bader_charge_e": -0.16, "bader_charges_e": {"Ir1": 0.36, "C2": -0.1, "C5": -0.1, "C8": -0.09, "C11": -0.09, "C14": 0.03, "C18": 0.5, "O19": -0.95, "C20": -0.13, "C22": 0.92, "C23": -0.01, "O27": -1.09}, "work_function_eV": {"clean": 5.75, "with_it": 4.99}, "d_band_centre_of_the_bonded_atoms_when_clean_eV": -2.13, "largest_move_of_a_slab_atom_Å": 0.13, "wavenumbers_cm-1": "283i 34 59 73 85 90 100 112 123 130 144 147 160 179 186 194 208 243 249 286 335 366 369 371 454 478 488 492 526 574 612 618 697 709 799 801 806 839 889 901 928 939 950 957 968 975 979 988 1001 1102 1119 1152 1173 1174 1192 1198 1286 1325 1338 1393 1409 1412 1416 1421 1421 1442 1471 1481 1663 2898 2906 2907 2971 2998 3006 3015 3017 3020 3035 3036 3080 3089 3107 3116", "structure_Å": "Ir1 0.00 0.00 2.12; C2 -1.16 -0.83 3.75; H3 -1.09 -0.20 4.65; H4 -2.18 -0.99 3.39; C5 -0.13 -1.73 3.42; H6 -0.36 -2.62 2.82; H7 0.76 -1.83 4.06; C8 1.30 0.80 3.65; H9 1.24 0.21 4.57; H10 2.31 0.91 3.24; C11 0.30 1.76 3.37; H12 0.55 2.62 2.74; H13 -0.55 1.90 4.04; C14 -5.88 -1.50 3.21; H15 -6.93 -1.16 3.23; H16 -5.86 -2.59 3.07; H17 -5.40 -1.26 4.18; C18 -5.10 -0.80 2.11; O19 -3.83 -1.29 2.00; C20 -5.19 0.71 2.09; H21 -6.23 1.01 2.29; C22 -4.27 1.59 2.88; C23 -4.90 2.87 3.39; H24 -5.36 2.68 4.37; H25 -5.70 3.23 2.71; H26 -4.14 3.65 3.50; O27 -3.09 1.33 3.13; H28 -2.13 1.01 1.78; Ir(s) -0.58 -1.29 0.01; Ir(s) -1.89 1.13 0.13; Ir(s) 0.82 1.21 0.01; Ir(s) -6.02 -1.24 0.11; Ir(s) -3.30 -1.27 0.06; Ir(s) -4.69 1.18 0.05"}}, "notes": ["Whatever has over nine atoms other than H is in a wider cell than the rest. Each energy is taken against its own cell's clean slab."], "run_times": ["a search for a fragment's poses with the learned potential PET-MAD (177 atoms): 3,212 s on 16 vCPUs (AMD EPYC).", "a search for a step's saddles with the learned potential PET-MAD (178 atoms): 10,177 s on 16 vCPUs (AMD EPYC).", "rev-vdW-DF2 search for a saddle and its ends in our DFT code, with the learned potential PET-MAD choosing the steps (178 atoms): 21,219 s on 16 vCPUs (AMD EPYC).", "rev-vdW-DF2 relaxation of a slab in our DFT code (150 atoms): 177 s on 16 vCPUs (AMD EPYC).", "a run of our DFT code that needed more memory, 2 runs (150 to 178 atoms): 260 to 287 s each on 16 vCPUs (AMD EPYC).", "rev-vdW-DF2 single point on a slab in our DFT code, with a search for lower electronic states, 2 runs (150 to 178 atoms): 766 to 962 s each on 32 vCPUs (AMD EPYC).", "r²SCAN+rVV10 single point on a slab in our DFT code, with a search for lower electronic states, 2 runs (150 to 178 atoms): 475 to 1,385 s each on 16 vCPUs (AMD EPYC, Intel Xeon).", "optB88-vdW single point on a slab in our DFT code, with a search for lower electronic states, 2 runs (150 to 178 atoms): 189 to 222 s each on 16 vCPUs (AMD EPYC).", "RPBE single point on a slab in our DFT code, with a search for lower electronic states, 2 runs (150 to 178 atoms): 123 to 221 s each on 16 vCPUs (AMD EPYC).", "rev-vdW-DF2 single point on a slab in our DFT code, with a search for lower electronic states (150 atoms): 111 s on 16 vCPUs (AMD EPYC).", "searches for saddles and their ends with a learned potential, and not DFT (178 atoms): 30 s on one shared H100.", "rev-vdW-DF2 force constants of an adsorbate by finite differences in our DFT code, 5 runs (178 atoms): 1,717 to 6,548 s each on 16 vCPUs (AMD EPYC, Intel Xeon)."]}